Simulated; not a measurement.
{"formula": "Rb4SiTe4", "space_group": "P4_2/nmc", "property": "effective masses", "method": {"name": "r²SCAN+rVV10 without spin–orbit coupling or phonons, as the bare bands' conductivity masses, averaged over each edge's carriers at 300 K", "program": "The DFT code and BoltzTraP2 26.3.1", "known_error": "We have no test on bands as narrow as its holes', whose masses depend strongly on the functional, and whose real carriers often hop as small polarons, while in our tests the electrons' masses of 12 semiconductors were 8% off HSE06's."}, "notes": ["A carrier's mass is the harmonic mean over directions.", "The distance to the next band is the least at one k-point, among the states within 0.1 eV of the edge.", "Spin–orbit coupling on its heavy atoms can change the masses markedly.", "Spin–orbit coupling splits a degenerate valence top, and can make the holes' density-of-states mass lighter.", "Coordinates of k are in the reciprocal axes of the conventional cell.", "The remaining notes are on the crystal's structure and ground state.", "The gap in r²SCAN+rVV10 is typically 20 to 30% too narrow, by our tests.", "With spin–orbit coupling a gap in r²SCAN+rVV10 is usually too narrow, so it needn't be nearer the real one than the gap without."], "caution": "The crystal's structure or ground state is in some doubt; see the notes after the results.", "values": {"electron_mass_mₑ": 0.95, "electron_masses_by_direction_mₑ": {"in the ab plane": 0.73, "along c": 2.4}, "electron_density_of_states_mass_mₑ": 1.5, "effective_density_of_conduction_states_at_300_K_per_cm3": 4.6e+19, "conduction_bottom_at": "near k = (0, 0, 0.33)", "distance_to_the_next_conduction_band_eV": 0.0, "hole_mass_mₑ": 5.4, "hole_masses_by_direction_mₑ": {"in the ab plane": 4.0, "along c": 18}, "hole_density_of_states_mass_mₑ": 11, "effective_density_of_valence_states_at_300_K_per_cm3": 9.2e+20, "valence_top_at": "Γ", "distance_to_the_next_valence_band_eV": 0.0}, "structure": {"origin_choice": 2, "cell": {"a": 10.085, "c": 7.509}, "sites": [["Rb", "8g", 0.25, 0.0218, 0.5808], ["Si", "2a", 0.75, 0.25, 0.75], ["Te", "8g", 0.25, 0.5394, 0.0667]], "relaxed_in": "r²SCAN+rVV10", "starting_structure": "a calculated one from the Alexandria database"}, "ground_state": {"method": "r²SCAN+rVV10", "program": "dft", "energy_above_hull_meV_per_atom": 19, "magnetic_order": "none"}, "notes_on_the_results": {"notes": ["Two bands meet at the valence top, to within 5 meV.", "The remaining notes are on the crystal's structure and ground state.", "The crystal lies 19 meV per atom above another structure of this formula, one built by analogy with a form of Cs₄SiTe₄, in space group P-43n."]}, "run_times": {"this_property": ["r²SCAN+rVV10 single point with band energies, 6 runs (18 atoms, 3×3×3 k-mesh): from 6 s (bands at 15 k-points) to 85 s (bands at 320 k-points) on 16 vCPUs, summing to 3.1 min.", "r²SCAN+rVV10 single point with band energies (18 atoms, 3×3×3 k-mesh, bands at 1 k-point): 25 s on 4 vCPUs (Intel Xeon).", "BoltzTraP2, band interpolation and Boltzmann transport (18 atoms, 11 bands, 303 irreducible k-points): 9 s on 4 vCPUs (Intel Xeon).", "Together these used 52 vCPU-minutes."]}}